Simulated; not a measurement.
{"formula": "MgRhCu4", "space_group": "F-43m", "property": "orbital make-up of the electronic states", "method": {"name": "r²SCAN, with Löwdin's projections of the states", "program": "our DFT code", "known_error": "In our tests on 61 crystals, our DFT code and VASP agreed within 0.05 eV on a centre and 1 point on a share nine times in ten, but another choice of orbitals often changes a share by 10 to 60% of itself, and typically moves a centre by 0.1 eV, or by 0.3 for an early metal's d and 0.7 for a metal's p."}, "notes": ["Our DFT code projects the states on free atoms' orbitals, made orthogonal by Löwdin's method, and our own script averages over energy, so counts and shares are approximate.", "A shell's centre is the mean energy of the middle 80% of its filled states, over all its element's atoms, and its marks are the means around their 10% and 90% points. Its count includes its share of the bonds, so a formally empty shell has one too.", "Energies are from the Fermi level, and states are counted down to −12 eV. A shell may have gaps between its marks, so its centre is a mean and needn't be a level. Weight in a distant band can pull a mark far out, and the centre too.", "Densities of states are of both spins, and are converged to about 5%, except beside narrow peaks and in dips. Those at the Fermi level are averaged over about 0.1 eV, so beside a steep edge they take in its tail."], "caution": "Some of these results are doubtful; see the notes after them.", "structure": {"cell": {"a": 6.762}, "sites": [["Mg", "4a", 0, 0, 0], ["Rh", "4c", 0.25, 0.25, 0.25], ["Cu", "16e", 0.6249, 0.6249, 0.6249]], "relaxed_in": "r²SCAN", "starting_structure": "a calculated one from the Alexandria database"}, "values": {"filled_shells": {"Rh 4d": {"electrons_per_atom": 8.7, "centre_eV": -1.82, "lower_mark_eV": -4.2, "upper_mark_eV": -0.7}, "Cu 3d": {"electrons_per_atom": 9.8, "centre_eV": -3.07, "lower_mark_eV": -4.5, "upper_mark_eV": -1.6}}, "states_at_the_fermi_level_per_eV_per_atom": 0.42, "mean_states_per_eV_per_atom_in_ranges_from_the_fermi_level": {"−1.5 to 0 eV": 1.03, "−0.3 to 0 eV": 0.4, "0 to 0.3 eV": 0.41, "0 to 1.5 eV": 0.35}, "shares_at_the_fermi_level_percent": {"Rh 4d": 38, "Cu 3d": 19, "the rest": 43}, "states_at_the_fermi_level_per_eV_per_atom_of_its_element": {"Rh 4d": 0.95, "Cu 3d": 0.12}}, "ground_state": {"method": "r²SCAN", "program": "our DFT code", "energy_above_hull_meV_per_atom": 72, "magnetic_order": "none"}, "notes_on_the_results": {"notes": ["Within 1.5 eV of the Fermi level the density of states, per eV and atom and averaged over about 0.1 eV, is highest (2.56) at −1.00 eV. It stays above half of that from −1.33 to −0.78 eV. Within 1.5 eV of the Fermi level it is lowest (0.28) at +0.95 eV.", "The rest of the states lies in shells that aren't named, such as most elements' outer s, or in no orbital, as between the atoms. At the Fermi level it is so large that the named shells are a poor description. Most metals' empty p shells aren't projected on, so their neighbours' counts and shares take in part of that weight."]}, "run_times": {"this_property": ["Our DFT code, r²SCAN single point with density of states (6 atoms, 9×9×9 k-mesh, 17×17×17 k-mesh for the density of states): 30 s on 4 vCPUs (AMD EPYC)."]}}